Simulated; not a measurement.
{"fragment": "CO", "formula": "CO", "face": "Co(0001)", "about": "Part of a network of reactions for the thermal atomic layer deposition of Co on itself. The slab was cut from the crystal at rev-vdW-DF2's lattice (a = 2.478, c = 4.003 Å), and is 6.0 Å thick, with its lowest 50% of atoms held. It's a magnet in rev-vdW-DF2, with up to 1.7 μB on an atom, and the learned potentials that proposed its structures take no spin. In rev-vdW-DF2's tests of this slab with Cl, CO and an adatom, a finer k-mesh than the energies' moved an energy of adsorption by up to 0.02 eV (1.2%), a wider cell (where the site was the same) by 0.01 eV (0.7%), and more held layers by 0.02 eV (0.9%), where the percentages are of those energies' mean size. r²SCAN+rVV10 makes the clean slab a stronger magnet than rev-vdW-DF2 does (1.80 μB an atom against 1.67), and can stand apart on it: counted from CH₄ and H₂, it puts a C atom 0.67 eV higher, against at most 0.13 on the pure metals without spin.", "method": "Plane-wave PAW DFT. rev-vdW-DF2 made the structures and vibrations, from starts that learned potentials proposed, and r²SCAN+rVV10, optB88-vdW and RPBE are single points on those structures. optB88-vdW is close kin to rev-vdW-DF2, so their agreement shows little, and RPBE has no dispersion, so it binds large fragments too weakly. A star marks what is adsorbed. Each fragment is alone in its cell on a clean face, where a film that grows is crowded and rough. Energies are electronic, with no zero-point energy unless they say so. The slab is Co64, with its lowest 32 atoms held, in a cell of 0.85 nm² by 22.5 Å, with a dipole correction. Its k-mesh is 2×2 shifted for structures and 3×3 shifted for energies, which are extrapolated from a Gaussian smearing of 0.2 eV. Each energy had a search for lower electronic states. rev-vdW-DF2's also tested for a magnet, and the other methods have spin only where it found one. Free molecules and solids were relaxed in rev-vdW-DF2 too, in cells and meshes of their own, and each method has one cutoff for them and the slab. Atoms count as bonded within 1.22 times the sum of their covalent radii plus 0.1 Å, and hollows of different stacking aren't told apart. Wavenumbers are with the slab held still, so by the reduced mass the stretch of a bond to one of its atoms is too low, by up to about half where that atom is much the lighter.", "search": "The learned potential PET-MAD relaxed 40 starts, which were made by docking it at random sites. It then tried 16 changes to the lowest. Another learned potential relaxed 48 more starts. DFT relaxed 4 of the proposed structures.", "known_errors": ["Against 9 binding energies of H, O and small molecules on Ru, Rh and Ir, derived from measurements, the mean absolute error was 0.33 eV (29% of the mean size) in rev-vdW-DF2, 0.49 (43%) in r²SCAN+rVV10, 0.33 (29%) in optB88-vdW and 0.29 (25%) in RPBE. In rev-vdW-DF2, all of them were too strong. RPBE's error is mostly that of NH₃ and two alkanes, which it binds too weakly or not at all. In rev-vdW-DF2, 7 differences between them of over 0.2 eV (0.61 on average) were 25% off, and 100% had the right sign. So rev-vdW-DF2 missed our pass mark (0.2 eV and 25%, with differences under 50% off and 85% right in sign). Trends between faces are barely tested. No measured case had a halogen, a precursor or a large ligand, or was on Mo or a compound.", "A random 75 early fragments were searched again, about three times as hard and from another seed. In rev-vdW-DF2 that found a state over 0.1 eV lower (3% of a mean formation energy) in 6 of them, by at most 0.8 eV. The larger ones among them had had about 50 to 65 starts on PET-MAD, where later ones have 112."], "adsorption_energy_eV": {"reaction": "CO(g) → CO*", "rev-vdW-DF2": -1.79, "r²SCAN+rVV10": -1.69, "optB88-vdW": -1.71, "RPBE": -1.22, "range": "0.57 eV, 36% of their mean size (0.10 eV without RPBE)", "signs": "agree"}, "formation_energy_eV": {"reaction": "CH4(g) + H2O(g) → CO* + 3 H2(g)", "rev-vdW-DF2": 0.96, "r²SCAN+rVV10": 1.38, "optB88-vdW": 0.92, "RPBE": 1.49, "range": "0.57 eV, 48% of their mean size (0.46 eV without RPBE)", "signs": "agree"}, "desorption": {"about": "Whole, by detailed balance with an ideal gas, assuming that every collision sticks with no barrier, on 15 sites a nm². It may react sooner. The adsorbate's atoms vibrate harmonically on a rigid slab, with imaginary modes and those under 50 cm⁻¹ raised to that, which understates the entropy of what is loosely bound.", "°C": [200, 300, 400], "rev-vdW-DF2_zero_point_change_on_adsorbing_eV": 0.04, "free_energy_of_adsorption_at_10_Pa_eV": {"rev-vdW-DF2": [-0.66, -0.43, -0.2], "r²SCAN+rVV10": [-0.56, -0.34, -0.11], "optB88-vdW": [-0.58, -0.35, -0.13], "RPBE": [-0.09, 0.13, 0.36]}, "log10_rate_constant_per_s": {"rev-vdW-DF2": [-2.8, 0.4, 2.6], "r²SCAN+rVV10": [-1.8, 1.2, 3.3], "optB88-vdW": [-2.0, 1.0, 3.2], "RPBE": [3.2, 5.3, 6.8], "range": [6.0, 4.9, 4.2], "range_without_RPBE": [1.0, 0.8, 0.7]}}, "in_rev-vdW-DF2": {"bonded": "C to 3 Co", "bonds_to_the_slab_Å": {"C1–Co(s)": [1.97, 1.97, 1.98]}, "own_bonds_Å": {"C1–O2": 1.19}, "bader_charge_e": -0.48, "bader_charges_e": {"C1": 0.56, "O2": -1.04}, "work_function_eV": {"clean": 5.21, "with_it": 5.57}, "d_band_centre_of_the_bonded_atoms_when_clean_eV": -1.39, "moment_of_the_cell_μB": {"clean": 106.89, "with_it": 105.7}, "largest_move_of_a_slab_atom_Å": 0.06, "wavenumbers_cm-1": "133 135 191 194 330 1730", "poses_and_their_eV_above_it_on_the_structures_mesh": [["C to 3 Co", 0.0], ["C to 1 Co", 0.02]], "structure_Å": "C1 0.00 0.00 1.39; O2 -0.01 -0.01 2.58; Co(s) -1.26 -0.73 0.05; Co(s) 1.25 -0.72 0.05; Co(s) 0.00 1.44 0.05"}, "run_times": ["a search for a fragment's poses with the learned potential PET-MAD (66 atoms): 134 s on 16 vCPUs (AMD EPYC).", "relaxations with a learned potential, and not DFT (66 atoms): 5 s on one shared H100.", "rev-vdW-DF2 relaxation of a slab, 5 runs (64 to 66 atoms): 82 to 873 s each on 16 vCPUs (AMD EPYC, Intel Xeon).", "rev-vdW-DF2 single point on a slab, with a search for lower electronic states, 3 runs (64 to 66 atoms): 138 to 294 s each on 16 vCPUs (Intel Xeon).", "r²SCAN+rVV10 single point on a slab, with a search for lower electronic states, 2 runs (64 to 66 atoms): 241 to 559 s each on 16 vCPUs (AMD EPYC).", "optB88-vdW single point on a slab, with a search for lower electronic states, 2 runs (64 to 66 atoms): 140 to 277 s each on 16 vCPUs (AMD EPYC, Intel Xeon).", "RPBE single point on a slab, with a search for lower electronic states, 2 runs (64 to 66 atoms): 117 to 124 s each on 16 vCPUs (AMD EPYC).", "rev-vdW-DF2 force constants of an adsorbate by finite differences in the DFT code (66 atoms): 223 s on 16 vCPUs (AMD EPYC)."]}